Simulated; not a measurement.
{"formula": "Na3Sr3Sb2As", "space_group": "P-62m", "property": "band gap", "method": {"name": "HSE06, without phonons or spin–orbit coupling, but for the values that name the coupling", "program": "dft", "known_error": "In our tests on 150 semiconductors to which it gave 1 to 4 eV, HSE06 missed the measured gap by 0.3 eV on average, and was up to about 1 eV too narrow in ionic ones."}, "notes": ["The change that spin–orbit coupling makes to the gap is from HSE06 made self-consistent with it.", "In our tests on 16 gaps under 4 eV, HSE06 with the coupling was 0.2 eV narrower than measured on average, and it can be 1 eV narrower in an ionic crystal."], "values": {"band_gap_eV": 1.67, "gap_type": "direct", "valence_top_at": "Γ", "conduction_bottom_at": "Γ", "least_direct_gap_eV": 1.67, "band_gap_with_spin_orbit_eV": 1.57, "least_direct_gap_with_spin_orbit_eV": 1.57}, "structure": {"cell": {"a": 8.096, "c": 4.758}, "sites": [["Na", "3f", 0.2338, 0, 0], ["Sr", "3g", 0.5973, 0, 0.5], ["Sb", "2c", "1/3", "2/3", 0], ["As", "1b", 0, 0, 0.5]], "relaxed_in": "r²SCAN+rVV10", "starting_structure": "a calculated one from the Open Quantum Materials Database"}, "ground_state": {"method": "r²SCAN+rVV10", "program": "dft", "energy_above_hull_meV_per_atom": 9, "band_gap_eV": 1.56, "band_gap_with_spin_orbit_eV": 1.47, "magnetic_order": "none"}, "run_times": {"this_property": ["HSE06 single point with band energies (9 atoms, 45 k-points, bands at 5 k-points): 23 s on 16 vCPUs (AMD EPYC).", "HSE06 single point (9 atoms, 16 k-points): 7 s on 16 vCPUs (AMD EPYC).", "HSE06+SOC single point (9 atoms, 16 k-points): 31 s on 16 vCPUs (AMD EPYC).", "Together these used 16 vCPU-minutes."]}}